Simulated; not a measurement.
{"formula": "VCoB3", "space_group": "Cmcm", "property": "Bader charges", "method": {"name": "r²SCAN, with Bader's analysis of the density", "program": "our DFT code", "known_error": "In our tests on over 100 crystals, our DFT code's and VASP's mean charges of an element differed by 0.01 e in the median, and by about 0.3 e at most, in perchlorates, where our DFT code's match a calculation with all the electrons."}, "notes": ["Sites are numbered by element in the order of the structure's list, and are given only where an element's atoms differ by 0.05 e or more.", "A Bader charge is not an oxidation state: in a salt it's usually smaller, and in an alloy it also counts how the atoms share the space.", "Our own script averages the atoms' charges, and gives any maximum of the density on a bond between two like atoms of a non-metal or metalloid to those atoms.", "Electrons between the atoms, as in an electride, count as an atom's unless the density has a maximum there."], "values": {"mean_charges_e": {"V": 1.33, "Co": 0.23, "B": -0.52}, "charges_of_unlike_sites_e": {"B1": -0.58, "B2": -0.69, "B3": -0.29}, "mean_basin_volumes_Å3": {"V": 7.8, "Co": 9.0, "B": 7.2}}, "structure": {"cell": {"a": 2.989, "b": 17.372, "c": 2.965}, "sites": [["V", "4c", 0, 0.0747, 0.25], ["Co", "4c", 0, 0.7959, 0.25], ["B", "4c", 0, 0.3751, 0.25], ["B", "4c", 0, 0.475, 0.25], ["B", "4c", 0, 0.6796, 0.25]], "relaxed_in": "r²SCAN", "starting_structure": "a calculated one from the Materials Project"}, "ground_state": {"method": "r²SCAN", "program": "our DFT code", "energy_above_hull_meV_per_atom": 0, "magnetic_order": "none"}, "run_times": {"this_property": ["Our DFT code, r²SCAN single point with Bader charges (10 atoms, 1,152 k-points): 51 s on 4 vCPUs (AMD EPYC)."]}}